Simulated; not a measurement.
{"formula": "BaSrCeCrO6", "space_group": "P1", "property": "Bader charges", "method": {"name": "r²SCAN+U (U = 1 eV on Ce and 1 eV on Cr), with Bader's analysis of the density", "program": "our DFT code", "known_error": "In our tests on over 100 crystals, our DFT code's and VASP's mean charges of an element differed by 0.01 e in the median, and by about 0.3 e at most, in perchlorates, where our DFT code's match a calculation with all the electrons."}, "notes": ["A Bader charge is not an oxidation state: in a salt it's usually smaller, and in an alloy it also counts how the atoms share the space.", "Our own script averages the atoms' charges, and gives any maximum of the density on a bond between two like atoms of a non-metal or metalloid to those atoms.", "The remaining notes are on the crystal's structure and ground state.", "r²SCAN+U can choose the wrong magnetic order, or give one to a crystal that really has none.", "With a U, an order of the d orbitals can distort a crystal far more than it really does."], "values": {"mean_charges_e": {"Ba": 1.57, "Sr": 1.63, "Ce": 2.29, "Cr": 2.1, "O": -1.27}, "mean_basin_volumes_Å3": {"Ba": 21.7, "Sr": 17.1, "Ce": 14.8, "Cr": 6.8, "O": 13.3}}, "structure": {"cell": {"a": 5.789, "b": 5.822, "c": 5.837, "alpha": 119.88, "beta": 119.32, "gamma": 90.37}, "sites": [["Ba", "1a", 0, 0, 0], ["Sr", "1a", 0.4966, 0.5003, 0.9899], ["Ce", "1a", 0.2509, 0.7484, 0.4996], ["Cr", "1a", 0.7536, 0.2499, 0.5005], ["O", "1a", 0.0118, 0.0571, 0.5102], ["O", "1a", 0.0169, 0.5103, 0.9758], ["O", "1a", 0.4946, 0.4608, 0.5118], ["O", "1a", 0.4957, 0.9803, 0.0249], ["O", "1a", 0.5582, 0.0257, 0.5407], ["O", "1a", 0.914, 0.4876, 0.4436]], "relaxed_in": "r²SCAN+U (U = 1 eV on Ce and 1 eV on Cr)", "starting_structure": "a calculated one from the Alexandria database"}, "ground_state": {"method": "r²SCAN+U", "program": "our DFT code", "energy_above_hull_meV_per_atom": 77, "magnetic_order": "antiferromagnetic"}, "notes_on_the_results": {"notes": ["The remaining notes are on the crystal's structure and ground state.", "The crystal's structure is within 0.1 Å of space group Cm.", "The crystal's relaxation began in space group F-43m with 10 atoms in the primitive cell, and didn't keep that symmetry.", "In our tests on oxides of tetravalent or pentavalent Cr, so narrow a gap in r²SCAN with a U was typically a quarter of HSE06's. So it may be several times too narrow, though the only one that we could set against measurement was too wide."]}, "run_times": {"this_property": ["Our DFT code, r²SCAN+U single point with Bader charges (20 atoms, 150 k-points, spin-polarised): 1.8 min on 16 vCPUs (AMD EPYC)."]}}